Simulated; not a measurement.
{"formula": "LiInS2", "space_group": "Pna2_1", "property": "relaxed structure and ground state", "method": {"name": "vdW-DF3-opt2", "program": "VASP 6.6.1", "in_general": "The crystal is relaxed with density functional theory in VASP, a plane-wave PAW code, using vdW-DF3-opt2, a nonlocal van der Waals functional, with spin. DFT starts from a learned potential's guess (PET-MAD or PET-OMat) where that lies near the starting structure, and from the starting structure too where the guess goes far. A few collinear magnetic orders are tried wherever a moment survives, and the relaxation keeps the starting symmetry unless such an order lowers it. All this is at 0 K, for perfectly ordered crystals, without zero-point energy, spin–orbit coupling or a Hubbard U. VASP gives the energies, forces and stresses, and our own optimiser moves the atoms and the cell, with the stress corrected for the finite cutoff."}, "values": {"volume_Å3_per_atom": 22.63, "density_g_per_cm3": 3.41, "formation_energy_eV_per_atom": -0.988, "band_gap_eV": 2.14, "least_direct_gap_eV": 2.14, "magnetic_order": "none"}, "structure": {"cell": {"a": 6.912, "b": 8.036, "c": 6.518}, "sites": [["Li", "4a", 0.0856, 0.1242, 0], ["In", "4a", 0.0823, 0.6256, 0.0018], ["S", "4a", 0.0833, 0.6307, 0.3837], ["S", "4a", 0.0806, 0.12, 0.3713]], "relaxed_in": "vdW-DF3-opt2", "starting_structure": "a measured one from the Crystallography Open Database", "before_relaxation": {"space_group": "Pna2_1", "cell": {"a": 6.887, "b": 8.05, "c": 6.474}, "sites": [["Li", "4a", 0.0912, 0.1121, 0], ["In", "4a", 0.0805, 0.6256, 0.0119], ["S", "4a", 0.0802, 0.6296, 0.3923], ["S", "4a", 0.0842, 0.1263, 0.3862]]}}, "measured": ["Measured at an unlisted temperature: a = 6.887 Å, b = 8.050 Å and c = 6.474 Å (Doklady Akademii Nauk SSSR 280, 398, 1985; COD 1508502). The relaxed volume is 0.9% larger. In the measured cell, the relaxed fractional coordinates put every atom within 0.12 Å of its measured place."], "notes_on_the_results": {"notes": ["Relaxed LiInS₂: space group Pna2_1, 16 atoms in the primitive cell, 22.63 Å³ per atom, 3.41 g/cm³", "Neighbours: Li has 4 S (2 at 2.41 and 2 at 2.42 Å) [LiS₄ tetrahedron]. In has 4 S (3 at 2.48 and 1 at 2.49 Å) [InS₄ tetrahedron]. S1 has 2 Li at 2.41 Å and 2 In at 2.48 and 2.49 Å. S2 has 2 Li at 2.42 Å and 2 In at 2.48 Å. The shortest Li–In distance is 3.98 Å and In–In 3.99 Å.", "Formation energy: −0.988 eV per atom, from bcc Li (space group Im-3m), tetragonal In (space group I4/mmm) and orthorhombic S₈ (space group Fddd).", "Magnetism: no moments survive from a start with parallel spins.", "Band gap (vdW-DF3-opt2): 2.14 eV, direct, at Γ."]}, "run_times": {"this_calculation": ["VASP, vdW-DF3-opt2 single point, 2 runs (16 atoms): 56 s (3×3×3 k-mesh, spin-polarised, light settings) and 2.5 min (72 k-points) on 32 vCPUs.", "The learned potential PET-OMat, finite-difference Hessian to precondition DFT's relaxation (16 atoms): 13 s on 4 vCPUs (Intel Xeon).", "VASP, vdW-DF3-opt2 relaxation (16 atoms, 3×3×3 k-mesh, 3 steps): 97 s on 32 vCPUs (AMD EPYC).", "VASP, vdW-DF3-opt2 single point with band energies (16 atoms, 36 k-points, bands at 70 k-points): 4.0 min on 32 vCPUs (AMD EPYC).", "Together these used 4.8 vCPU-hours."]}}